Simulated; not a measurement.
{"formula": "YS", "space_group": "Fm-3m", "property": "the bulk modulus, at the volume where the RPA's energy is least", "method": {"name": "the RPA on the bulk modulus, starting from the crystal as relaxed in r²SCAN", "program": "VASP 6.6.1; our DFT code", "by_quantity": ["bulk modulus: RPA"], "in_general": "Exact exchange plus correlation in the random-phase approximation (RPA), on r²SCAN's orbitals, at five volumes, without vibrations. The ground state's own method gives the curve's shape. Against measurements listed by Goldzak et al. (2022) and Levämäki et al. (2014), it missed on average by 2% for seven simple insulators, 4% for ten nonmagnetic transition metals and 7% for five soft metals. r²SCAN missed by 3, 8 and 6%. VASP gives the exchange and correlation energies, or our DFT code for a soft metal, and in a check the other repeats them. Our own scripts choose the cells, combine and extrapolate the runs, and fit the curve.", "caveats": ["The error is judged from the energies' scatter and their changes with the settings, and from the error of the volume, on which a modulus depends steeply. It leaves out the RPA's own error."]}, "notes": ["VASP calculated the energy by the RPA, with exact exchange, on r²SCAN's orbitals, at 17.27, 19.08, 21.09, 23.31 and 25.76 Å³ per atom.", "The error is judged from the energies' scatter and their changes with the settings, and from the error of the volume, on which a modulus depends steeply. It leaves out the RPA's own error. The calculations went as far as 216 k-points."], "values": {"bulk_modulus_by_the_RPA_in_GPa": 109}, "structure": {"cell": {"a": 5.526}, "sites": [["Y", "4a", 0, 0, 0], ["S", "4b", 0.5, 0.5, 0.5]], "relaxed_in": "r²SCAN", "starting_structure": "a measured one from the Crystallography Open Database"}, "notes_on_the_results": {"notes": ["Bulk modulus by the RPA: 109 ± 9 GPa, at zero pressure and without vibrations. That is at 20.66 Å³ per atom, where its energy is least.", "From the same cells r²SCAN gives 100 GPa, at its own 21.09 Å³ per atom, and 109 at the RPA's volume. The two methods' own moduli differ by no more than the error, so this doesn't settle which is the larger.", "At those volumes the RPA's energy lies 255, 37, 0, 89 and 282 meV per atom above the lowest of them, and r²SCAN's figures are 305, 71, 0, 61 and 224.", "r²SCAN's curve is scaled and tilted to fit the RPA's energies, which scatter about it by 4.1 meV per atom. The symmetry is kept, so nothing here tests whether the crystal is stable."], "on_the_method": {"uncertainty_of_the_calculation": {"bulk modulus": "8 GPa"}}}, "run_times": {"this_calculation": ["Our DFT code, r²SCAN relaxation in a fixed cell, 5 runs (2 atoms, 17×17×17 k-mesh, 1 step): 2 to 3 s each on 4 vCPUs (AMD EPYC), summing to 13 s."]}}